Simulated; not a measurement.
{"property": "binding energies and charge levels of a defect pair", "host": "monoclinic ZrO₂", "formula": "ZrO2", "space_group": "P2_1/c", "defect": "C on a site of O next to Y on a site of Zr", "symbol": "C_O–Y_Zr", "method": "The defects' values and the gaps are calculated by DFT, and not measured. The main ones are the hybrid HSE06's, with PBE0's and r²SCAN's beside them where those were obtained. The program is the DFT code, a plane-wave PAW code, at 420 eV, with one mean-value k-point in each supercell. In every functional the cell is held at r²SCAN's lattice, and the host's sites and the distances between them are r²SCAN's. At each charge r²SCAN relaxed many starts in the small cell (sites, bonds made or broken, spins and random moves), and the best of those in the main cell. HSE06 then relaxed the best few at the charges that might be stable, with further starts where a carrier might settle on one atom. PBE0, whose gap is wider, relaxed HSE06's lowest states again. Charged cells have Kumagai and Oba's correction (Phys. Rev. B 89, 195205), by our own code, with the static permittivity. Band edges are the perfect crystal's in the same functional, a hybrid's from a coarse mesh plus r²SCAN's change to a fine one, and they aren't shifted to the measured gap. As a check of the size, r²SCAN's lowest structures were relaxed again in the large cell. There is no spin–orbit coupling, dispersion term or vibrational energy. Each run's spin is collinear and fixed. Open shells with no net spin were tried only on dangling bonds in a covalent crystal, or where some moments had turned over by themselves. Holes on separate anions were mostly tried only with parallel spins, so their net spin is undecided.", "known_error": "Against 60 measured levels of pairs, most of them in Si and none a deep one in an oxide, this method's HSE06 missed by 0.09 eV on average and by at most 0.42, so close levels or spins may be in the wrong order, and 14 of the 60 came out metastable or at or beyond a band's edge. Against 18 measured binding energies HSE06 missed by 0.21 eV on average and by at most 0.74, nearly always binding too strongly. Other functionals' values weren't checked against measurements. Levels in wide-gap oxides and nitrides are probably less sure, since they move with the share of exact exchange. The large cell moved about 95% of r²SCAN's levels and bindings by 0.09 eV or less, though it tends to move a layered host's further. Searching 61 defects again, with three times the random moves, found a lower state in HSE06 for 5 of them, by 0.2 to 0.5 eV, and at 7 of 183 stable charges.", "definitions": "The two parts are nearest neighbours of their kinds of site, and an interstitial lies beside its partner or on an atom beside it. A binding energy is the separate parts' energy less the pair's, so it's positive where they attract. At a fixed charge the parts share it in the cheapest way that their counted states allow, which may leave a hole (h⁺) or an electron (e⁻) to the crystal. At a given Fermi level each has its own stable charge, and electrons come and go at that level. A neutral defect is the lowest of its neutral state and its charged ones with their carriers given to the crystal, at the band's edge or self-trapped. Each charge has the lowest sites, shape and spin that were found for it, so a level may join states on unlike sites. Levels are thermodynamic. Stable charges, structures and unlabelled values are HSE06's. A level at or just beyond an edge is of a localised state, and may lie inside the real gap, above all where HSE06's is too narrow. Another functional's values are for the same charges, from its own valence band, and may lie outside its own gap. They're left out where no such state was obtained in it, or its lowest isn't counted. A state isn't counted if a carrier has over 30% of its weight spread on the far half of the atoms, so shallow, hydrogen-like levels are missing, and such a donor or acceptor shows as charged across the gap. Nor is one in which the host breaks down at an extreme charge, by joining its anions with more holes than the parts bring or by further atoms leaving their sites, though most that have a milder charge's shape do count, as do most pairs with v_O at +2. Such states weren't searched in full. A state's energy is its cell's less the perfect cell's, with its electrons exchanged at the valence band's top and no reservoir for its atoms. Its nearest atoms are in Å from its middle. An atom's moment is the spin in its share of the cell, which can be a neighbour's dangling bond's. A small v is a vacancy.", "notes_with_values_in_HSE06_unless_they_name_another_method": ["Some of these results are doubtful; see the notes after them."], "band_gap_eV": {"HSE06": 5.21, "PBE0": 5.97, "r2SCAN": 4.16}, "binding_energies": {"at_fixed_charge": [{"reaction": "C_O(+6) + Y_Zr(-1) → C_O–Y_Zr(+5)", "binding_eV": {"HSE06": 1.42, "PBE0": 1.43, "r2SCAN": 1.42, "r2SCAN_in_the_large_cell": 1.41}}, {"reaction": "C_O(+4) + Y_Zr(-1) → C_O–Y_Zr(+3)", "binding_eV": {"HSE06": 1.31, "PBE0": 1.31, "r2SCAN": 1.16, "r2SCAN_in_the_large_cell": 1.21}}, {"reaction": "C_O(+3) + Y_Zr(-1) → C_O–Y_Zr(+2)", "binding_eV": {"HSE06": 0.89, "PBE0": 0.86, "r2SCAN": 0.87, "r2SCAN_in_the_large_cell": 0.88}}, {"reaction": "C_O(+1) + Y_Zr(-1) → C_O–Y_Zr(0)", "binding_eV": {"HSE06": 0.46, "PBE0": 0.47, "r2SCAN": 0.37, "r2SCAN_in_the_large_cell": 0.39}}, {"reaction": "C_O(0) + Y_Zr(-1) → C_O–Y_Zr(-1)", "binding_eV": {"HSE06": 0.14, "PBE0": 0.15, "r2SCAN": 0.16, "r2SCAN_in_the_large_cell": 0.17}}, {"reaction": "C_O(-2) + Y_Zr(-1) → C_O–Y_Zr(-3)", "binding_eV": {"HSE06": -0.78, "PBE0": -0.78, "r2SCAN": -0.78, "r2SCAN_in_the_large_cell": -0.8}}], "by_fermi_level_in_HSE06": [{"fermi_level": "the host's own trapped hole's", "reaction": "C_O(+6) + Y_Zr(+1) + 2 e⁻ → C_O–Y_Zr(+5)", "doubt": "Undecided, since in HSE06 it would move by -1.0 eV with the rearranged states that aren't counted.", "binding_eV": {"HSE06": 0.98}}, {"fermi_level": "mid-gap", "reaction": "C_O(+3) + Y_Zr(-1) → C_O–Y_Zr(+3) + e⁻", "binding_eV": {"HSE06": 1.3}}, {"fermi_level": "the conduction band's bottom", "reaction": "C_O(-2) + Y_Zr(-1) → C_O–Y_Zr(-3)", "binding_eV": {"HSE06": -0.78}}], "between_neutral_defects_in_HSE06": {"binding_eV": {"HSE06": 2.98}, "with_their_carriers_in_the_crystal": []}, "further_apart_in_r2SCAN": {"charge": -3, "about": "Some pairings beyond nearest neighbours, on the nearest pair's kinds of site, each relaxed once at its spin, with no search. A negative energy means that it's bound more strongly.", "pairings": [{"sites_apart_Å": 3.88, "energy_above_the_nearest_pair_eV": {"r2SCAN": -0.49}}, {"sites_apart_Å": 4.05, "energy_above_the_nearest_pair_eV": {"r2SCAN": -0.45}}, {"sites_apart_Å": 4.27, "energy_above_the_nearest_pair_eV": {"r2SCAN": -0.45}}, {"sites_apart_Å": 4.4, "energy_above_the_nearest_pair_eV": {"r2SCAN": -0.49}}, {"sites_apart_Å": 4.47, "energy_above_the_nearest_pair_eV": {"r2SCAN": -0.43}}, {"sites_apart_Å": 4.52, "energy_above_the_nearest_pair_eV": {"r2SCAN": -0.31}}, {"sites_apart_Å": 4.63, "energy_above_the_nearest_pair_eV": {"r2SCAN": -0.45}}, {"sites_apart_Å": 4.94, "energy_above_the_nearest_pair_eV": {"r2SCAN": -0.51}}]}}, "stable_charges_in_HSE06": [5, 3, 2, 0, -1, -3], "charge_transition_levels": [{"transition": "(+5/+3)", "above_valence_band_eV": {"HSE06": 2.53, "PBE0": 2.9, "r2SCAN": 1.73, "r2SCAN_in_the_large_cell": 1.73}, "below_conduction_band_in_HSE06_eV": 2.68}, {"transition": "(+3/+2)", "above_valence_band_eV": {"HSE06": 3.01, "PBE0": 3.41, "r2SCAN": 2.07, "r2SCAN_in_the_large_cell": 2.08}, "below_conduction_band_in_HSE06_eV": 2.2}, {"transition": "(+2/0)", "above_valence_band_eV": {"HSE06": 3.17, "PBE0": 3.55, "r2SCAN": 2.42, "r2SCAN_in_the_large_cell": 2.41}, "below_conduction_band_in_HSE06_eV": 2.03}, {"transition": "(0/-1)", "above_valence_band_eV": {"HSE06": 3.32, "PBE0": 3.72, "r2SCAN": 2.67, "r2SCAN_in_the_large_cell": 2.68}, "below_conduction_band_in_HSE06_eV": 1.89}, {"transition": "(-1/-3)", "above_valence_band_eV": {"HSE06": 3.37, "PBE0": 3.76, "r2SCAN": 2.58, "r2SCAN_in_the_large_cell": 2.61}, "below_conduction_band_in_HSE06_eV": 1.84}], "levels_of_metastable_charges_between": [{"transition": "(+5/+4)", "above_valence_band_eV": {"HSE06": 3.17, "r2SCAN": 2.34}, "below_conduction_band_in_HSE06_eV": 2.04}, {"transition": "(+4/+3)", "above_valence_band_eV": {"HSE06": 1.89, "r2SCAN": 1.12}, "below_conduction_band_in_HSE06_eV": 3.32}, {"transition": "(+2/+1)", "above_valence_band_eV": {"HSE06": 3.31, "r2SCAN": 2.55}, "below_conduction_band_in_HSE06_eV": 1.89}, {"transition": "(+1/0)", "above_valence_band_eV": {"HSE06": 3.03, "r2SCAN": 2.3}, "below_conduction_band_in_HSE06_eV": 2.17}, {"transition": "(-1/-2)", "above_valence_band_eV": {"HSE06": 3.44, "r2SCAN": 2.53}, "below_conduction_band_in_HSE06_eV": 1.77}, {"transition": "(-2/-3)", "above_valence_band_eV": {"HSE06": 3.3, "r2SCAN": 2.63}, "below_conduction_band_in_HSE06_eV": 1.91}], "parts_alone": {"C_O": {"stable_charges_in_HSE06": [6, 4, 3, -2], "charge_transition_levels": [{"transition": "(+6/+4)", "above_valence_band_eV": {"HSE06": 2.47, "PBE0": 2.84, "r2SCAN": 1.6, "r2SCAN_in_the_large_cell": 1.63}, "below_conduction_band_in_HSE06_eV": 2.73}, {"transition": "(+4/+3)", "above_valence_band_eV": {"HSE06": 2.59, "PBE0": 2.96, "r2SCAN": 1.79, "r2SCAN_in_the_large_cell": 1.76}, "below_conduction_band_in_HSE06_eV": 2.61}, {"transition": "(+3/-2)", "above_valence_band_eV": {"HSE06": 2.95, "PBE0": 3.34, "r2SCAN": 2.2, "r2SCAN_in_the_large_cell": 2.21}, "below_conduction_band_in_HSE06_eV": 2.26}], "levels_of_metastable_charges_between": [{"transition": "(+6/+5)", "above_valence_band_eV": {"HSE06": 3.04, "PBE0": 3.4, "r2SCAN": 2.19, "r2SCAN_in_the_large_cell": 2.17}, "below_conduction_band_in_HSE06_eV": 2.17}, {"transition": "(+5/+4)", "above_valence_band_eV": {"HSE06": 1.91, "PBE0": 2.28, "r2SCAN": 1.02, "r2SCAN_in_the_large_cell": 1.08}, "below_conduction_band_in_HSE06_eV": 3.3}, {"transition": "(+3/+2)", "above_valence_band_eV": {"HSE06": 3.04, "PBE0": 3.44, "r2SCAN": 2.27, "r2SCAN_in_the_large_cell": 2.24}, "below_conduction_band_in_HSE06_eV": 2.17}, {"transition": "(+2/+1)", "above_valence_band_eV": {"HSE06": 2.88, "PBE0": 3.27, "r2SCAN": 2.08, "r2SCAN_in_the_large_cell": 2.09}, "below_conduction_band_in_HSE06_eV": 2.32}, {"transition": "(+1/0)", "above_valence_band_eV": {"HSE06": 3.0, "PBE0": 3.4, "r2SCAN": 2.45, "r2SCAN_in_the_large_cell": 2.46}, "below_conduction_band_in_HSE06_eV": 2.2}, {"transition": "(0/-1)", "above_valence_band_eV": {"HSE06": 3.06, "PBE0": 3.43, "r2SCAN": 2.12, "r2SCAN_in_the_large_cell": 2.12}, "below_conduction_band_in_HSE06_eV": 2.15}, {"transition": "(-1/-2)", "above_valence_band_eV": {"HSE06": 2.76, "PBE0": 3.15, "r2SCAN": 2.1, "r2SCAN_in_the_large_cell": 2.12}, "below_conduction_band_in_HSE06_eV": 2.45}]}, "Y_Zr": {"stable_charges_in_HSE06": [1, 0, -1], "charge_transition_levels": [{"transition": "(+1/0)", "above_valence_band_eV": {"HSE06": 0.31, "PBE0": 0.68}, "below_conduction_band_in_HSE06_eV": 4.9}, {"transition": "(0/-1)", "above_valence_band_eV": {"HSE06": 0.48, "PBE0": 0.86}, "below_conduction_band_in_HSE06_eV": 4.73}]}}, "states": [{"method": "HSE06", "charge": 5, "stable_for_fermi_levels_eV": [0.0, 2.53], "net_spin_μB": 0, "structure": "One C lies between the sites, with 3 O at 1.27 Å and 2 Zr at 2.53 to 2.84 Å. One Y lies on a 7-fold site of Zr, with 6 O at 2.14 to 2.40 Å. A 3-fold site of O is empty, 2.48 Å from the C and 2.26 Å from the Y. Those two atoms are 3.48 Å apart. Of the host's other atoms, these have drawn apart: O–Zr from 2.07 to 2.70 Å.", "energy_eV": {"HSE06": 643.118}, "of_which_Kumagai_Oba_correction_eV": 1.922, "nearest_atoms": ["C -0.49 -1.32 -1.23", "Y 0.89 1.51 0.25", "O -0.15 -0.10 -1.19", "O -0.72 -2.00 -0.18", "O -0.52 -1.90 -2.36", "O 1.58 2.88 1.75", "O -1.07 2.31 -0.10", "O 1.98 2.95 -0.98", "O 1.69 0.17 1.88", "O 2.43 0.23 -0.87", "Zr 0.41 -0.96 3.04", "Zr -2.53 -1.30 0.82", "O -1.34 -1.93 2.36", "Zr 1.63 -0.83 -2.51", "O 1.92 -2.32 -0.99", "O -0.84 0.58 3.54", "O -2.85 0.16 -0.68", "Zr -1.85 -3.71 -1.97", "O -3.21 -2.43 -0.88", "O 1.43 -2.45 1.68"], "next_state_found": {"method": "HSE06", "higher_by_eV": {"HSE06": 0.22}, "net_spin_μB": 0, "structure": "One O lies between the sites, with 1 C at 1.26 Å, 2 Zr at 2.18 to 2.72 Å and 5 O at 2.20 to 2.80 Å. One C lies between the sites, with 3 O at 1.26 to 1.28 Å and 1 Zr at 2.54 Å. One Y lies on a 7-fold site of Zr, with 6 O at 2.16 to 2.34 Å. A 3-fold site of O is empty, 1.02 Å from the O, 2.03 Å from the C and 3.74 Å from the Y. A 3-fold site of O is empty, 1.98 Å from the O, 2.39 Å from the C and 2.29 Å from the Y. The two empty sites are 2.85 Å apart."}}, {"method": "HSE06", "charge": 4, "stable_for_fermi_levels_eV": null, "net_spin_μB": 1, "structure": "One O lies between the sites, with 1 C at 1.31 Å, 1 Zr at 2.11 Å, 3 O at 2.29 to 2.61 Å and 1 Y at 2.94 Å. One C lies between the sites, with 3 O at 1.31 to 1.34 Å and 1 Zr at 2.24 Å. One Y lies on a 7-fold site of Zr, with 7 O at 2.16 to 2.94 Å. A 3-fold site of O is empty, 1.72 Å from the O, 2.39 Å from the C and 4.63 Å from the Y. A 3-fold site of O is empty, 1.36 Å from the O, 2.32 Å from the C and 2.19 Å from the Y. The two empty sites are 2.85 Å apart. Its largest moments, in μB, are 0.41 on C and 0.19 on Zr.", "energy_eV": {"HSE06": 646.287}, "of_which_Kumagai_Oba_correction_eV": 1.234}, {"method": "HSE06", "charge": 3, "stable_for_fermi_levels_eV": [2.53, 3.01], "net_spin_μB": 0, "structure": "One C lies between the sites, with 2 O at 1.29 to 1.31 Å and 2 Zr at 2.45 to 2.62 Å. One Y lies on a 7-fold site of Zr, with 6 O at 2.12 to 2.30 Å. A 3-fold site of O is empty, 2.17 Å from the C and 2.33 Å from the Y. Those two atoms are 2.97 Å apart.", "energy_eV": {"HSE06": 648.178}, "of_which_Kumagai_Oba_correction_eV": 0.747, "nearest_atoms": ["C -0.39 -1.49 0.14", "Y 0.62 1.19 0.92", "O -0.64 -0.71 1.14", "O -0.97 -2.66 0.35", "O 1.32 2.58 2.35", "O -1.31 2.01 0.41", "O 1.70 2.59 -0.40", "Zr 1.06 -1.37 -1.82", "O 2.01 -0.17 -0.25", "O 1.58 -0.12 2.55", "Zr -2.21 1.52 -1.38", "O 0.07 -0.34 -3.36", "O 1.72 -2.80 -0.36", "O -0.68 -2.48 -2.22", "Zr -2.70 -1.63 1.38", "O -0.73 2.74 -2.10", "O 1.18 -2.78 2.24", "O -2.65 -0.06 -2.70"], "next_state_found": {"method": "HSE06", "higher_by_eV": {"HSE06": 0.23}, "net_spin_μB": 0, "structure": "One Y lies on a 7-fold site of Zr, with 6 O at 2.16 to 2.36 Å and 1 C at 2.71 Å. One C lies between the sites, with 2 O at 1.28 Å, 1 Zr at 2.28 Å and 1 Y at 2.71 Å. A 3-fold site of O is empty, 2.24 Å from the Y and 1.33 Å from the C. Those two atoms are 2.71 Å apart. Of the host's other atoms, these have drawn apart: Zr–O from 2.16 to 3.11 Å."}}, {"method": "HSE06", "charge": 2, "stable_for_fermi_levels_eV": [3.01, 3.17], "net_spin_μB": 1, "structure": "One Y lies on a 7-fold site of Zr, with 6 O at 2.15 to 2.30 Å and 1 C at 2.67 Å. One C lies between the sites, with 2 O at 1.36 to 1.39 Å, 2 Zr at 2.31 to 2.55 Å and 1 Y at 2.67 Å. A 3-fold site of O is empty, 2.22 Å from the Y and 1.08 Å from the C. Those two atoms are 2.67 Å apart. Of the host's other atoms, these have drawn apart: Zr–O from 2.16 to 3.18 Å. Its largest moments, in μB, are 0.50 on C, 0.12 on O and 0.12 on Zr.", "energy_eV": {"HSE06": 651.189}, "of_which_Kumagai_Oba_correction_eV": 0.286, "nearest_atoms": ["Y 0.71 -0.83 1.17", "C -0.60 0.87 -0.43", "O -0.60 1.05 0.92", "O -0.80 2.03 -1.18", "O -1.19 -1.78 0.79", "O 1.41 -2.26 2.66", "Zr -1.97 -1.19 -1.04", "O 1.82 -2.32 -0.08", "Zr 1.36 1.49 -1.50", "O 2.26 0.43 0.08", "O 1.65 0.42 2.84", "O -3.07 0.44 0.18", "O 0.31 0.75 -3.21", "O -0.60 -2.51 -1.77", "O -2.55 0.31 -2.46", "Zr -2.43 1.98 1.56"], "next_state_found": {"method": "HSE06", "higher_by_eV": {"HSE06": 0.18}, "net_spin_μB": 1, "structure": "One C lies between the sites, with 2 O at 1.38 to 1.39 Å, 1 Zr at 2.28 Å and 1 Y at 2.54 Å. One Y lies on a 7-fold site of Zr, with 6 O at 2.17 to 2.37 Å and 1 C at 2.54 Å. A 3-fold site of O is empty, 1.18 Å from the C and 2.15 Å from the Y. Those two atoms are 2.54 Å apart. Its largest moments, in μB, are 0.58 on C and 0.12 on O."}}, {"method": "HSE06", "charge": 1, "stable_for_fermi_levels_eV": null, "net_spin_μB": 0, "structure": "One C lies 0.82 Å from a 3-fold site of O, with 1 O at 1.29 Å, 2 Zr at 2.20 to 2.38 Å and 1 Y at 2.77 Å. One Y lies on a 7-fold site of Zr, with 6 O at 2.18 to 2.33 Å and 1 C at 2.77 Å. Those two atoms are 2.77 Å apart.", "energy_eV": {"HSE06": 654.502}, "of_which_Kumagai_Oba_correction_eV": 0.088}, {"method": "HSE06", "charge": 0, "stable_for_fermi_levels_eV": [3.17, 3.32], "net_spin_μB": 1, "structure": "One C lies 0.79 Å from a 3-fold site of O, with 1 O at 1.43 Å, 2 Zr at 2.15 to 2.25 Å and 1 Y at 2.87 Å. One Y lies on a 7-fold site of Zr, with 6 O at 2.17 to 2.36 Å and 1 C at 2.87 Å. Those two atoms are 2.87 Å apart. Its largest moments, in μB, are 0.69 on C.", "energy_eV": {"HSE06": 657.536}, "of_which_Kumagai_Oba_correction_eV": 0, "nearest_atoms": ["C -0.38 0.35 -1.34", "Y 0.38 -0.35 1.34", "O -0.22 0.82 -2.68", "Zr 0.99 2.01 -1.22", "O -1.47 -1.42 0.93", "O -0.85 1.29 2.07", "O 1.09 -1.86 2.82", "Zr -2.25 -0.82 -0.92", "O 1.99 0.90 0.33", "O 1.53 -1.93 0.10", "O 1.53 0.78 3.06", "O -2.90 0.74 -2.25", "O -0.87 3.03 -1.58", "O -0.98 -2.35 -1.57", "O 2.38 0.77 -2.32"], "next_state_found": {"method": "HSE06", "higher_by_eV": {"HSE06": 0.09}, "net_spin_μB": 1, "structure": "One C lies 0.70 Å from a 4-fold site of O, with 1 O at 1.40 Å, 3 Zr at 2.14 to 2.51 Å and 1 Y at 2.54 Å. One Y lies on a 7-fold site of Zr, with 6 O at 2.18 to 2.38 Å and 1 C at 2.54 Å. Those two atoms are 2.54 Å apart. Its largest moments, in μB, are 0.59 on C and 0.19 on O."}}, {"method": "HSE06", "charge": -1, "stable_for_fermi_levels_eV": [3.32, 3.37], "net_spin_μB": 0, "structure": "One C lies 0.60 Å from a 4-fold site of O, with 1 O at 1.54 Å, 3 Zr at 2.09 to 2.32 Å and 1 Y at 2.45 Å. One Y lies on a 7-fold site of Zr, with 6 O at 2.20 to 2.37 Å and 1 C at 2.45 Å. Those two atoms are 2.45 Å apart.", "energy_eV": {"HSE06": 660.856}, "of_which_Kumagai_Oba_correction_eV": 0.083, "nearest_atoms": ["C -0.56 -0.77 -0.77", "Y 0.56 0.77 0.77", "O -1.87 -1.21 -1.45", "Zr -1.67 -1.85 0.63", "Zr -1.10 0.59 -2.34", "O 2.41 -0.33 1.20", "O 1.89 2.41 0.06", "O -1.01 2.00 1.87", "Zr 0.97 -2.19 -1.79", "O 1.42 1.54 2.79", "O -0.53 -0.79 2.17", "O -0.50 2.06 -0.91", "O -0.49 -3.48 -0.76", "O 0.45 -0.68 -3.30"], "next_state_found": {"method": "HSE06", "higher_by_eV": {"HSE06": 0.25}, "net_spin_μB": 0, "structure": "One C lies between the sites, with 1 O at 1.52 Å and 3 Zr at 2.18 to 2.38 Å. One Y lies on a 7-fold site of Zr, with 6 O at 2.16 to 2.32 Å. A 3-fold site of O is empty, 1.29 Å from the C and 2.24 Å from the Y. Those two atoms are 3.31 Å apart."}}, {"method": "HSE06", "charge": -2, "stable_for_fermi_levels_eV": null, "net_spin_μB": 1, "structure": "One C lies on a 4-fold site of O, with 3 Zr at 2.16 to 2.21 Å, 1 Y at 2.39 Å and 3 O at 2.68 to 2.79 Å. One Y lies on a 7-fold site of Zr, with 6 O at 2.18 to 2.36 Å and 1 C at 2.39 Å. Those two atoms are 2.39 Å apart. Its largest moments, in μB, are 0.72 on C.", "energy_eV": {"HSE06": 664.296}, "of_which_Kumagai_Oba_correction_eV": 0.319}, {"method": "HSE06", "charge": -3, "stable_for_fermi_levels_eV": [3.37, 5.21], "net_spin_μB": 0, "structure": "One C lies on a 4-fold site of O, with 3 Zr at 2.06 to 2.13 Å, 1 Y at 2.31 Å and 2 O at 2.62 to 2.67 Å. One Y lies on a 7-fold site of Zr, with 6 O at 2.20 to 2.37 Å and 1 C at 2.31 Å. Those two atoms are 2.31 Å apart.", "energy_eV": {"HSE06": 667.593}, "of_which_Kumagai_Oba_correction_eV": 0.691, "nearest_atoms": ["C -0.58 0.79 0.61", "Y 0.58 -0.79 -0.61", "Zr 0.11 2.17 1.98", "Zr -2.03 -0.35 1.56", "Zr -1.62 1.75 -0.98", "O 2.47 0.26 -0.28", "O 1.82 -2.47 -1.39", "O -0.12 0.70 -2.17", "O 1.44 -1.60 1.36", "O -1.04 -2.08 0.44", "O -0.59 -1.95 -2.32", "O -2.99 0.32 -0.29", "O -1.02 3.42 0.35", "O -0.97 0.65 3.34"], "next_state_found": {"method": "HSE06", "higher_by_eV": {"HSE06": 0.08}, "net_spin_μB": 0, "structure": "One C lies on a 4-fold site of O, with 3 Zr at 2.07 to 2.11 Å, 1 Y at 2.27 Å and 1 O at 2.59 Å. One Y lies on a 7-fold site of Zr, with 6 O at 2.20 to 2.40 Å and 1 C at 2.27 Å. Those two atoms are 2.27 Å apart."}}], "search": {"charges_tried": [-5, -4, -3, -2, -1, 0, 1, 2, 3, 4, 5, 6, 7], "r2SCAN_relaxations_in_the_small_cell": 803, "r2SCAN_relaxations_in_the_main_cell": 85, "HSE06_relaxations": 44}, "host_crystal": {"lattice": "relaxed in r²SCAN", "primitive_cell_Å": ["5.1540 0.0000 -0.0098", "0.0000 5.2256 0.0000", "-0.8618 0.0000 5.2606"], "atoms_Å": ["Zr 0.9036 0.2201 1.5249", "Zr 3.3885 5.0055 3.7259", "Zr 3.8195 2.8328 1.0956", "Zr 0.4727 2.3927 4.1552", "O -0.1904 3.8812 2.7459", "O 4.4826 1.3444 2.5049", "O 4.0516 1.2684 5.1352", "O 0.2405 3.9572 0.1156", "O 1.6574 0.8734 3.4432", "O 2.6348 4.3522 1.8076", "O 2.2039 3.4861 4.4379", "O 2.0883 1.7394 0.8129"], "static_permittivity_in_r2SCAN_xx_yy_zz": [22.5, 21.0, 16.8], "supercells": {"small": {"atoms": 72, "nearest_image_Å": 9.6}, "main": {"atoms": 144, "nearest_image_Å": 12.5, "matrix": [[-1, -2, -1], [1, -2, 1], [-2, 1, 1]], "k_point": [0.23, -0.23, 0.208]}, "large": {"atoms": 288, "nearest_image_Å": 16}}}, "notes_on_the_results": {"notes_with_values_in_HSE06_unless_they_name_another_method": ["C_O–Y_Zr(+5) fits a point charge poorly, so its correction may be off by 0.2 eV, by a rough estimate.", "C_O(+6) has a charge correction of 2.8 eV, so its energy is less sure.", "C_O(+6) fits a point charge poorly, so its correction may be off by 0.2 eV, by a rough estimate.", "C_O(+4) has more of the host's atoms off their sites than at -2, so its further carriers may be held by the rearranged host as much as by the defect.", "Y_Zr(+1) has a state in which atoms of the host have joined or left their sites to take the further holes, which isn't counted. It would lie under the less positive charges for a Fermi level below 0.91 eV. The state that is given lies 1.03 eV above it.", "Y_Zr(+2) has a state in which atoms of the host have joined or left their sites to take the further holes, which isn't counted. It would lie under the less positive charges for a Fermi level below 0.67 eV.", "In HSE06 the host traps a hole by itself, 0.17 eV from the band's edge, so a further one that a defect holds no more than 0.05 eV deeper isn't counted."]}, "run_times": ["search of many r²SCAN relaxations, four at a time, in the small cell, 16 runs (72 atoms): 715 to 1,922 s each on 16 vCPUs (AMD EPYC).", "r²SCAN relaxation, in the main cell, 94 runs: 39 to 484 s each on 8 vCPUs (AMD EPYC, Intel Xeon).", "HSE06 band edges, in the primitive cell (12 atoms): 15 s on 32 vCPUs (AMD EPYC).", "r²SCAN band edges, in the primitive cell, 2 runs (12 atoms): 4 to 33 s each on 32 vCPUs (AMD EPYC).", "HSE06 relaxation, in the main cell, 45 runs: 6 to 30 s each on one H100.", "r²SCAN relaxation, in the large cell, 7 runs: 4 to 10 s each on one H100.", "PBE0 relaxation, in the main cell, 7 runs: 6 to 12 s each on one H100.", "PBE0 band edges, in the primitive cell (12 atoms): 13 s on 32 vCPUs (AMD EPYC)."]}